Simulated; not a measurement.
{"formula": "Ba3Mn2NbO9", "space_group": "C2/m", "property": "refractive index and optical absorption", "method": {"name": "r²SCAN+U by independent particles, moved to HSE06's gap, without excitons, local fields, phonons or spin–orbit coupling", "program": "dft", "known_error": "We have no test on magnets, and in our tests on 54 other crystals with direct gaps over 1.2 eV, it missed the refractive index measured below the gap by 3% on average."}, "notes": ["In a magnet one shift for all transitions is crude, and those within an ion's own shell, which colour many such crystals, are missing.", "The onsets share the error of HSE06's gap. In our tests on 44 magnetic insulators of 3d metals, HSE06 missed the measured gap, mostly an edge of absorption, by 0.7 eV on average, and was usually too wide.", "The remaining notes are on the crystal's structure and ground state.", "In our tests on oxides, the gap in r²SCAN with a U missed measured ones by 0.5 eV on average, and was about as often too wide as too narrow.", "r²SCAN+U can choose the wrong magnetic order, or give one to a crystal that really has none."], "caution": "The crystal's structure or ground state is in some doubt; see the notes after the results.", "values": {"refractive_index_at_long_wavelengths": 2.59, "electronic_permittivity": 6.78, "refractive_index_at_589_nm": 3.05, "refractive_index_at_589_nm_by_polarisation": {"at 35° from c": 3.66, "along b": 2.61, "at 37° from a": 2.84}, "birefringence_at_long_wavelengths": 0.534, "birefringence_at_589_nm": 1.051, "abbe_number": null, "onset_of_direct_absorption_at_1_per_μm_eV": 1.84, "onset_above_band_gap_eV": 0.09, "onset_of_direct_absorption_at_10_per_μm_eV": 1.94, "direct_absorption_at_589_nm_per_μm": 27, "efficiency_of_an_ideal_solar_cell_0.5_μm_thick_by_direct_absorption_percent": 25.1}, "structure": {"cell": {"a": 9.976, "b": 5.574, "c": 6.956, "beta": 92.64}, "sites": [["Ba", "2a", 0, 0, 0], ["Ba", "4i", 0.3325, 0, 0.6735], ["Mn", "4i", 0.3348, 0, 0.1582], ["Nb", "2c", 0, 0, 0.5], ["O", "2b", 0, 0.5, 0], ["O", "4e", 0.25, 0.25, 0], ["O", "4i", 0.1588, 0, 0.3417], ["O", "8j", 0.0852, 0.2549, 0.6701]], "relaxed_in": "r²SCAN+U (U = 1.7 eV on Mn)", "starting_structure": "a calculated one from the Alexandria database"}, "ground_state": {"method": "r²SCAN+U", "program": "dft", "energy_above_hull_meV_per_atom": 34, "magnetic_order": "antiferromagnetic"}, "notes_on_the_results": {"notes": ["Every transition is moved up by 0.81 eV, which makes the least direct gap 1.76 eV, as in HSE06. That is also its band gap, to within 0.02 eV.", "The transition across r²SCAN+U's least direct gap is weak: its Kane energy 2|p|²/m is 0.03 eV, as a mean over polarisations. The first transition at that point whose mean Kane energy is 1 eV or more lies 0.19 eV higher.", "Some polarisation reaches 1 per μm at 1.82 eV, and at 2.11 eV all of them do, a spread of 0.29 eV. The first polarisation lies at 41° from a and the last at 38° from c, 84° apart.", "Up to 9 eV, the mean ε₂, smoothed, has peaks of 9.2 at 2.1 eV and 9.7 at 5.5 eV.", "Light of 589 nm lies above the direct gap, so the index there is the real part of a complex one, which we haven't tested and which can change fast with the wavelength. The mean index doesn't rise from 656 nm to 486, where it is 3.63 and 2.39, so it has no Abbe number.", "The mean indices, the absorption, its onsets and the efficiency are from n and k averaged over the three principal polarisations, whose permittivities are the eigenvalues of the complex tensor. The electronic permittivity is the mean of those eigenvalues in the static limit, and so needn't be the mean index squared. At 589 nm the three polarisations have indices of 2.61, 2.69 and 3.86, and coefficients 4πk/λ of 1.2, 1.5 and 79 per μm. The principal polarisations aren't all linear here, so their indices differ from those of linear ones, which give the birefringence. The onsets that are given for single polarisations are for linear ones, which needn't be these. Where the polarisations differ much, a real film or powder can be far from their mean, depending on its grains' size and orientation.", "Sunlight (AM1.5G) offers 21.1 mA/cm² above the band gap of 1.75 eV, of which a film 500 nm thick on a mirror, with no reflection at its front, absorbs 18.9. With only the radiative loss of a perfect absorber with that gap, a film's efficiency would be 25.1%.", "The remaining notes are on the crystal's structure and ground state.", "The crystal's relaxation began in space group P-3m1 with 15 atoms in the primitive cell, and didn't keep that symmetry.", "Against the structure on which the magnetic orders were first compared, the lowest one's relaxation strains the crystal by up to 3.3% and shifts atoms by up to 0.09 Å."]}, "run_times": {"this_property": ["HSE06 single point with band energies (30 atoms, 18 k-points, bands at 9 k-points, spin-polarised): 76 s on 16 vCPUs (AMD EPYC).", "r²SCAN+U single point with independent-particle optics, 2 runs (30 atoms, 144 k-points, spin-polarised): 88 s (1 k-point for the optics, 98 empty bands) and 96 min (145 empty bands) on 16 vCPUs (AMD EPYC).", "Together these used 26 vCPU-hours."]}}